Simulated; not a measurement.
{"formula": "Cs8Au5H", "space_group": "I-4", "property": "band gap", "method": {"name": "HSE06, without phonons or spin–orbit coupling", "program": "dft", "known_error": "In our tests HSE06 closed several narrow gaps, of up to 0.3 eV, and an optical one of 0.75 eV. A zero can also be false where the real crystal has a lower symmetry."}, "values": {"band_gap_eV": 0.0, "band_gap_with_spin_orbit_eV": null}, "structure": {"cell": {"a": 10.643, "c": 10.83}, "sites": [["Cs", "8g", 0.066, 0.1929, 0.2972], ["Cs", "8g", 0.0765, 0.3239, 0.9441], ["Au", "2a", 0, 0, 0], ["Au", "8g", 0.1247, 0.2509, 0.6213], ["H", "2c", 0, 0.5, 0.25]], "relaxed_in": "r²SCAN", "starting_structure": "a calculated one from the Alexandria database"}, "ground_state": {"method": "r²SCAN", "program": "dft", "energy_above_hull_meV_per_atom": 35, "band_gap_eV": 0.0, "band_gap_with_spin_orbit_eV": 0.0, "magnetic_order": "none"}, "notes_on_the_results": {"notes": ["HSE06 with spin–orbit coupling wasn't run, since so plain a metal would have no gap with it either.", "The remaining notes are on the crystal's structure and ground state.", "The ground state's Fermi level lies about 0.2 eV above a gap of about 2.5 eV, with 2 electrons between them for every 14 atoms."]}, "run_times": {"this_property": ["HSE06 single point with band energies (14 atoms, 3×3×3 k-mesh, bands at 10 k-points): 87 s on 16 vCPUs (Intel Xeon)."]}}